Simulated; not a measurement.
{"formula": "Au7GaGe2", "space_group": "Cmmm", "property": "Mössbauer parameters", "of": {"nucleus": "197Au"}, "method": {"name": "r²SCAN", "program": "dft", "known_error": "Those of linear gold(I) were 11 to 38% too small, and those of square-planar gold(III) up to 1.9 mm/s off, most of all where the measured one is near zero."}, "notes": ["Spin–orbit coupling is left out, which can move the gradients at and beside Au. In our tests it moved some heavy elements' by next to nothing, and Bi's in Bi₂Se₃ by over half.", "Where the asymmetry is near 1, the signs and Vzz's axis say little."], "structure": {"cell": {"a": 7.374, "b": 16.217, "c": 3.263}, "sites": [["Au", "2a", 0, 0, 0], ["Au", "4j", 0, 0.2775, 0.5], ["Au", "8p", 0.1873, 0.3992, 0], ["Ga", "2c", 0.5, 0, 0.5], ["Ge", "4i", 0, 0.1623, 0]], "relaxed_in": "r²SCAN", "starting_structure": "a calculated one from the Alexandria database"}, "values": {"sites": {"Au1": {"isomer_shift_mm_per_s": null, "quadrupole_splitting_mm_per_s": 2.9, "Vzz_1e21_V_per_m2": 27.2, "asymmetry": 0.13, "Vzz_axis": "along c"}, "Au2": {"isomer_shift_mm_per_s": null, "quadrupole_splitting_mm_per_s": -1.94, "Vzz_1e21_V_per_m2": -16.3, "asymmetry": 0.89, "Vzz_axis": "along b"}, "Au3": {"isomer_shift_mm_per_s": null, "quadrupole_splitting_mm_per_s": -2.64, "Vzz_1e21_V_per_m2": -24.5, "asymmetry": 0.33, "Vzz_axis": "towards a neighbouring Au"}}}, "ground_state": {"method": "r²SCAN", "program": "dft", "energy_above_hull_meV_per_atom": 61, "magnetic_order": "none"}, "notes_on_the_results": {"notes": ["The parameters are for atoms at rest. Velocities are for the γ ray of 77.3 keV. The splitting has the sign of eQVzz, for the ground level's tabulated quadrupole moment Q of +547 mb (Stone, IAEA, INDC(NDS)-0833, 2021). A site's number counts its element's sites in the structure's order.", "At Au1 the isomer shift comes out as +0.68 mm/s.", "At Au2 the isomer shift comes out as +2.25 mm/s.", "At Au3 the isomer shift comes out as +2.42 mm/s.", "By Löwdin's projections in the DFT code, Au1's d orbitals hold 9.72 electrons, and dxy + dx²−y² − (dxz + dyz)/2 − dz² is −0.12, with z along the axis of Vzz; Au2's d orbitals hold 9.66 electrons, and dxy + dx²−y² − (dxz + dyz)/2 − dz² is +0.10, with z along the axis of Vzz; Au3's d orbitals hold 9.65 electrons, and dxy + dx²−y² − (dxz + dyz)/2 − dz² is +0.05, with z along the axis of Vzz. These counts move charge from anions to cations, so they compare only between sites with like neighbours, and to about 0.03 electron. A positive imbalance makes Vzz more positive, but uneven p orbitals, which aren't counted, often outweigh it.", "The isomer shift is against a source in Pt, from the density at the nucleus by a straight line that is fitted to the measured shifts of 12 sites. It misses those by nearly a fifth of their range, so the shift isn't given as a value."]}, "run_times": {"this_property": ["r²SCAN single point with electric field gradients (10 atoms, 1,950 k-points): 36 s on 16 vCPUs (Intel Xeon).", "r²SCAN single point with electric field gradients on a coarser k-mesh as a check (10 atoms, 1,008 k-points): 3.2 min on 4 vCPUs (Intel Xeon).", "r²SCAN single point (10 atoms, 440 k-points): 45 s on 4 vCPUs (AMD EPYC).", "Together these used 26 vCPU-minutes."]}}